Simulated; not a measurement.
{"formula": "Zr2Ir2In", "space_group": "P4/mbm", "property": "optical response and colour of a metal", "method": {"name": "r²SCAN", "program": "dft", "known_error": "In our tests on 21 metals, its reflectance near 633 nm missed the measured one by 4 percentage points in the median, but by 19 to 28 in copper, TiN and AuAl₂, and in an earlier test by 38 in VN."}, "notes": ["The spectrum is that of independent particles, without local fields or spin–orbit coupling. The free electrons' damping isn't calculated, but taken as 0.1 eV. The transitions between bands are smeared by 0.1 eV, and their lifetimes, which would smooth peaks and dips, are left out.", "A reflectance is a flat surface's at normal incidence, and the colour is that of its mirror reflection in daylight. They and ε are means over polarisations. The film is free-standing and has that mean ε, and the sunlight is AM1.5G. The sphere is far smaller than the wavelength, and a value for a range is a mean over photon energy.", "The lowest plasmon is taken as the first energy at which ε₁ rises through zero with an ε₂ under 2, or under 5 if that zero is sharp. The strongest peak of energy loss can lie far higher. Over 8 eV ε₁ often grazes zero, so the plasmon can be many eV wide, and another zero could have counted. Its energy hasn't been tested against measurement."], "structure": {"cell": {"a": 7.703, "c": 3.196}, "sites": [["Zr", "4g", 0.1638, 0.6638, 0], ["Ir", "4h", 0.3672, 0.8672, 0.5], ["In", "2b", 0, 0, 0.5]], "relaxed_in": "r²SCAN", "starting_structure": "a calculated one from the Open Quantum Materials Database"}, "values": {"unscreened_plasma_energy_of_free_electrons_eV": 4.24, "least_unscreened_plasma_energy_over_polarisations_eV": 4.09, "polarisation_of_plasmon_and_onset": "none, as they are those of the mean ε", "lowest_plasmon_eV": 13.92, "interband_onset_eV": null, "reflectance_percent": {"450 nm": 47, "550 nm": 52, "633 nm": 52, "650 nm": 52}, "permittivity_at_633_nm": {"ε1": 1.0, "ε2": 18}, "interband_ε2": {"0.5 eV": 71, "0.75 eV": 52, "1 eV": 44, "1.25 eV": 39, "1.5 eV": 25, "2 eV": 18, "3 eV": 17, "5 eV": 14}, "colour_CIELAB": {"L*": 77, "a*": -1, "b*": 4, "C*": 4}, "sunlight_absorbed_by_an_opaque_piece_percent": 41, "daylight_through_a_10_nm_film_percent": 24, "width_of_hyperbolic_range_eV": 0.0, "absorption_of_a_small_sphere_in_water_um2_per_um3": {"400 to 700 nm": 13, "700 to 1350 nm": 5.1}, "mean_interband_ε2_from_800_to_2500_nm": 45}, "ground_state": {"method": "r²SCAN", "program": "dft", "energy_above_hull_meV_per_atom": 13, "magnetic_order": "none"}, "notes_on_the_results": {"notes": ["The free electrons' plasma energy is 4.24 eV (4.3 across c and 4.1 along c). The mean ε₁ first rises through zero at 1.87 eV, but with an ε₂ of 18 that is too damped to count as a plasmon. The lowest zero that is sharp, or has little loss, is the plasmon at 13.92 eV.", "The mean ε₂ of the transitions between bands is already over 1 at 0.3 eV, the lowest energy that is looked at, so no onset is given. A clear window, in which it stays under 1 just above the plasmon, is looked for only where the plasmon lies under 5 eV.", "At 633 nm, by axis, ε is 6.2 + 17i across c and −9.2 + 22i along c. Depending on the polarisation, it reflects 46% across c and 64% along c, a contrast of 18 points.", "The absorption of a small sphere of it in water has no strong, clear peak between 0.5 and 5 eV, but rises to 38 μm² per μm³ by 5 eV. The sphere's plasmon needs ε₁ near −3.5 and a small ε₂.", "From 1.72 eV to 2.64 eV, ε₁ is negative for one polarisation and positive for another, and that is the widest of several such stretches. But to count as hyperbolic it has to be larger in size than ε₂ in both, and no such range is 0.05 eV wide. Within that stretch it comes nearest at 2.00 eV, where ε is 6.5 + 17i across c and −9.2 + 20i along c."]}, "run_times": {"this_property": ["r²SCAN single point with independent-particle optics (10 atoms, 288 k-points, 144-point k-mesh for the optics, 170 bands, k·p interpolation between the k-points): 87 s on 4 vCPUs (AMD EPYC)."]}}